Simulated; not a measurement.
{"formula": "Ga2AsP", "space_group": "I-42d", "property": "point defect", "of": {"defect": "Ga vacancy"}, "method": {"name": "HSE06 supercell at one k-point, with the atoms held where r²SCAN left them after a search in PBEsol, and corrected for its size", "program": "VASP 6.6.1, with our DFT code for the band gap and the permittivities, and pydefect 0.10.1 for the correction"}, "notes": ["Charges from +1 to −3 were calculated, in a supercell of 48 atoms whose images lie 10.4 Å apart. There, at one mean-value k-point, away from Γ, VASP relaxed 29 defect structures with PBEsol, and then, with r²SCAN, the best at each charge that the defect held. A relaxation stops, often at its first step in the second functional, once it is predicted to gain under 4 meV more in the first or 8 meV in the second, and that gain is counted. One that runs out of steps may have up to 50 meV left. The size correction (after Kumagai and Oba) uses a static permittivity of 12.3 to 12.4 by axis.", "At a charge of −1 or above, the vacancy's holes can bond the anions around it in many ways. So further starting structures brought those anions together, or moved one towards the empty site. The most promising new structures, if any, were also relaxed in r²SCAN, and count where it finds them clearly lower. A still lower one isn't ruled out.", "The remaining notes are on the crystal's structure and ground state.", "The gap in r²SCAN is typically 20 to 30% too narrow, by our tests."], "caution": "Some of these results are doubtful; see the notes after them.", "structure": {"cell": {"a": 5.558, "c": 11.104}, "sites": [["Ga", "8d", 0.2621, 0.25, 0.125], ["As", "4a", 0, 0, 0], ["P", "4b", 0, 0, 0.5]], "relaxed_in": "r²SCAN", "starting_structure": "a calculated one from the Alexandria database"}, "values": {"host_band_gap_eV": 2.05, "stable_charges": [1, -1, -2, -3], "further_charges_may_be_stable": true, "transition_levels": [{"charges": "+1/-1", "above_valence_band_eV": 0.72, "below_conduction_band_eV": 1.33}, {"charges": "-1/-2", "above_valence_band_eV": 0.76, "below_conduction_band_eV": 1.29}, {"charges": "-2/-3", "above_valence_band_eV": 1.13, "below_conduction_band_eV": 0.92}]}, "ground_state": {"method": "r²SCAN", "program": "our DFT code", "energy_above_hull_meV_per_atom": 3, "magnetic_order": "none"}, "notes_on_the_results": {"notes": ["VASP then ran HSE06 on five of the defect's structures and on the perfect cell, with the atoms held. Those are the states that were stable in r²SCAN or might become so, and the hybrid hasn't tested any other charge. The valence-band top is the perfect cell's highest level, moved by r²SCAN's step from its k-point to the true top, and the gap of 2.1 eV is HSE06's by our DFT code.", "A hybrid can put a charge's structures and spins in another order than r²SCAN does, and tends to favour bonds between anions. So any other one that r²SCAN had relaxed was to be repeated too, if by r²SCAN's differences of energy it would come within 0.2 eV of being stable in HSE06, or within 0.8 eV where it has more such bonds than r²SCAN's choice. That added two runs, at a charge of −1, but none of them changes the stable states.", "As the Fermi level rises through the gap, the defect's charge goes from +1 to −1, then −2, then −3. (+1/−1) lies 0.72 eV above the valence-band top and 1.33 eV below the conduction-band bottom. It takes more than one electron at once (negative U), and there the charge 0 lies 0.24 eV higher. (−1/−2) lies 0.76 eV above the valence-band top and 1.29 eV below the conduction-band bottom. (−2/−3) lies 1.13 eV above the valence-band top and 0.92 eV below the conduction-band bottom.", "Counting from the valence-band top, the study from r²SCAN's energies, in the same gap, has (+1/−1) at 0.58 eV; (−1/−2) at 0.72 eV; (−2/−3) at 0.94 eV.", "At a charge of −3, its 2 nearest P (at first 2.37 Å away) move about 0.15 Å inwards, and its 2 nearest As (at first 2.45 Å away) move about 0.25 Å inwards. At a charge of −2, with one unpaired electron and 52% of the atoms' spin on one P and one As, its 2 nearest P (at first 2.37 Å away) move about 0.1 Å inwards, and its 2 nearest As (at first 2.45 Å away) move about 0.25 Å inwards. At a charge of −1, with two unpaired electrons and 45% of the atoms' spin on one As and one P, its 2 nearest P (at first 2.37 Å away) move about 0.1 Å inwards, and its 2 nearest As (at first 2.45 Å away) move about 0.2 Å inwards. At a charge of +1, one P atom nearby moves 2.4 Å, into the empty site, and then has 1 P at 2.25 Å and 2 As at 2.38 Å.", "At a charge of −1 a carrier has a wide orbital, which in so small a cell gains up to 0.13 eV too much by exchange with itself, so it may be bound that much less.", "No charge more positive than +1 was calculated, though one was stable low in the gap for most such vacancies that we took further, so a level may be missing. Each charge's spin was chosen at a k-point that splits degenerate levels, and in PBEsol unless another came close there, so a higher one may be the true one. At a charge of +1 it has in effect become P on Ga's site beside a vacancy of P. No barrier to that change was calculated, so a plain vacancy may persist, with other levels. Only the nearest neighbours are listed, so longer bonds may be left out.", "The remaining notes are on the crystal's structure and ground state.", "An estimate puts this formula's other structure higher. It rests on a stored DFT result in our DFT code's r²SCAN+rVV10, shifted by a fit to the scale of our DFT code's r²SCAN. Only the shift depends on a structure that a learned potential relaxed."], "on_the_method": {"known_error": "This sort of defect wasn't checked systematically, but donors' levels deeper than 0.1 eV were 0.3 eV from measured ones on average, and anion vacancies' 0.5 eV."}}, "run_times": {"this_property": ["Our DFT code, r²SCAN single point (8 atoms, 75 k-points): 8 s on 4 vCPUs (Intel Xeon).", "Our DFT code, HSE06 single point with band energies (8 atoms, 75 k-points, bands at 3 k-points): 26 s on 16 vCPUs (AMD EPYC).", "Our DFT code, r²SCAN single point with band energies (8 atoms, 147 k-points, bands at 4 k-points): 10 s on 4 vCPUs (Intel Xeon).", "Our DFT code, r²SCAN DFPT Γ-point phonons, permittivity and Born charges with their ground state (8 atoms, 5×5×5 k-mesh, 8×8×8 k-mesh for the density and further k-points of its own for the field's response): 42 s on 16 vCPUs (AMD EPYC).", "pydefect, finite-size charge corrections, 38 runs: 2 to 4 s each on 4 vCPUs, summing to 1.8 min.", "Its runs, timed or not, include those on the perfect crystal, and the semilocal search for the defect's structures."]}}